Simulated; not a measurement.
{"formula": "Na2YbCdSb2", "space_group": "Pmc2_1", "property": "surface energy and work function", "of": {"face": "(0 1 0)", "termination": "Na, with Sb at 0.73 Å beneath it as cut"}, "method": {"name": "r²SCAN+rVV10 on a slab", "program": "dft", "known_error": "In our r²SCAN tests, work functions were 0.2 eV too low on average and up to 0.7 (37 faces of 16 crystals), and five elements' mean surface energies within 21% of measurement; compounds' are untested."}, "notes": ["The surface stress is rough: in our test on one face of a metal, it went from 0.8 to 1.9 N/m with the mesh and the thickness.", "The cut breaks 16.9 Na–Sb (3.07 to 3.57 Å), 11.3 Na–Na (3.52 Å) and 5.6 Na–Cd (3.65 Å) bonds per nm², for the two new faces together.", "The slab is bare and stoichiometric. A learned potential (PET-OMat) chose its cut and starting positions, from which r²SCAN+rVV10 relaxed it. A reconstruction may have been missed, and no other thickness was tried.", "The values leave out spin–orbit coupling.", "The remaining notes are on the crystal's structure and ground state.", "r²SCAN binds trivalent Yb too weakly, by about 0.6 eV for each Yb atom beyond its usual error, and divalent YbCl₂ by 0.4, in our tests against measurement.", "r²SCAN puts ytterbium's filled 4f states too high, so the real gap may be much wider than r²SCAN's."], "structure": {"cell": {"a": 4.616, "b": 9.124, "c": 7.695}, "sites": [["Na", "2a", 0, 0.1696, 0], ["Na", "2b", 0.5, 0.0773, 0.316], ["Yb", "2a", 0, 0.4441, 0.3753], ["Cd", "2b", 0.5, 0.313, 0.7116], ["Sb", "2a", 0, 0.1573, 0.5961], ["Sb", "2b", 0.5, 0.3811, 0.0911]], "relaxed_in": "r²SCAN+rVV10", "starting_structure": "a calculated one from the Materials Project", "slab": {"atoms": 24, "thickness_A": 18.2, "surface_cell": {"a": 4.62, "b": 7.7, "gamma": 90.0}}}, "values": {"surface_energy_J_per_m2": 0.44, "work_function_eV": 2.42, "tensile_surface_stress_averaged_over_directions_N_per_m": -0.2, "outer_atoms_move_out_from_slab_middle_A": {"Na": -0.28}}, "ground_state": {"method": "r²SCAN+rVV10", "program": "dft", "energy_above_hull_meV_per_atom": 0, "magnetic_order": "none"}, "notes_on_the_results": {"notes": ["Another cut of this face gives 0.64 J/m², as the mean of its two sides.", "The remaining notes are on the crystal's structure and ground state.", "Spin–orbit coupling takes the ground state's density of states at the Fermi level from 0.00 to 3.11 per eV per atom."]}, "run_times": {"this_property": ["The learned potential PET-OMat, first guess at the structure, which DFT may not use (12 atoms): 11 s on 4 vCPUs (AMD EPYC).", "The learned potential PET-OMat, screening and relaxations of candidate slabs, 3 runs (at most 112 atoms): from 59 s (1 face) to 5.2 min (13 faces) on 16 vCPUs (AMD EPYC), summing to 7.5 min.", "r²SCAN+rVV10 relaxation in a fixed cell, 6 runs (cell with vacuum): from 50 s (24 atoms, 40 k-points, 5 steps) to 2.6 min (48 atoms, 16 k-points, 6 steps) on 16 vCPUs (AMD EPYC), summing to 9.3 min.", "r²SCAN+rVV10 single point, 10 runs: from 33 s (12 atoms, 648 k-points) to 2.4 min (48 atoms, 36 k-points, cell with vacuum) on 16 vCPUs (AMD EPYC), summing to 12 min.", "Together these used 7.5 vCPU-hours.", "These runs were for 6 cuts of its faces together."]}}